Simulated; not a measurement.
{"fragment": "SiF2I2", "formula": "SiF2I2", "face": "PtSi(011)", "about": "Part of a network of reactions for the thermal atomic layer deposition of PtSi on itself. The slab was cut from the crystal at rev-vdW-DF2's lattice (a = 5.657, b = 3.626, c = 5.967 Å), and is 8.2 Å thick, with its lowest 50% of atoms held and Si outermost. In rev-vdW-DF2 it had the lowest surface energy of 37 endings of 9 low-index faces that aren't polar, each in its smallest cell, at chemical potentials midway between those of the film's equilibria with its two neighbouring solids. In rev-vdW-DF2's tests of this slab with Cl, CO and an adatom, a finer k-mesh than the energies' moved an energy of adsorption by up to 0.02 eV (1.4%), and more held layers by 0.11 eV (9.7%), where the percentages are of those energies' mean size.", "method": "Plane-wave PAW DFT. rev-vdW-DF2 made the structures and vibrations, from starts that learned potentials proposed, and r²SCAN+rVV10, optB88-vdW and RPBE are single points on those structures. optB88-vdW is close kin to rev-vdW-DF2, so their agreement shows little, and RPBE has no dispersion, so it binds large fragments too weakly. A star marks what is adsorbed. Each fragment is alone in its cell on a clean face, where a film that grows is crowded and rough. Energies are electronic, with no zero-point energy unless they say so. The slab is Pt48Si48, with its lowest 48 atoms held, in a cell of 1.58 nm² by 27.5 Å, with a dipole correction. Its k-mesh is 2×2 shifted for structures and 2×2 shifted for energies, which are extrapolated from a Gaussian smearing of 0.2 eV. Each energy had a search for lower electronic states. rev-vdW-DF2's also tested for a magnet, and the other methods have spin only where it found one. Free molecules and solids were relaxed in rev-vdW-DF2 too, in cells and meshes of their own, and each method has one cutoff for them and the slab. Atoms count as bonded within 1.22 times the sum of their covalent radii plus 0.1 Å, and hollows of different stacking aren't told apart. Wavenumbers are with the slab held still, so by the reduced mass the stretch of a bond to one of its atoms is too low, by up to about half where that atom is much the lighter.", "search": "The learned potential PET-MAD relaxed 64 starts, which were made by bringing the free molecule down onto the face, so a form that lies behind a barrier isn't among them. It then tried 32 changes to the lowest. Another learned potential relaxed 96 more starts. DFT relaxed 5 of the proposed structures.", "known_errors": ["Against 9 binding energies of H, O and small molecules on Ru, Rh and Ir, derived from measurements, the mean absolute error was 0.33 eV (29% of the mean size) in rev-vdW-DF2, 0.49 (43%) in r²SCAN+rVV10, 0.33 (29%) in optB88-vdW and 0.29 (25%) in RPBE. In rev-vdW-DF2, all of them were too strong. RPBE's error is mostly that of NH₃ and two alkanes, which it binds too weakly or not at all. In rev-vdW-DF2, 7 differences between them of over 0.2 eV (0.61 on average) were 25% off, and 100% had the right sign. So rev-vdW-DF2 missed our pass mark (0.2 eV and 25%, with differences under 50% off and 85% right in sign). Trends between faces are barely tested. No measured case had a halogen, a precursor or a large ligand, or was on Mo or a compound.", "A random 75 early fragments were searched again, about three times as hard and from another seed. In rev-vdW-DF2 that found a state over 0.1 eV lower (3% of a mean formation energy) in 6 of them, by at most 0.8 eV. The larger ones among them had had about 50 to 65 starts on PET-MAD, where later ones have 112."], "adsorption_energy_eV": {"reaction": "SiF2I2(g) → SiF2I2*", "rev-vdW-DF2": -0.48, "r²SCAN+rVV10": -0.55, "optB88-vdW": -0.61, "RPBE": 0.29, "range": "0.90 eV, 187% of their mean size (0.13 eV without RPBE)", "signs": "differ, but only by RPBE's"}, "formation_energy_eV": {"reaction": "2 HF(g) + SiH4(g) + 2 HI(g) → SiF2I2* + 4 H2(g)", "rev-vdW-DF2": -4.24, "r²SCAN+rVV10": -4.54, "optB88-vdW": -4.5, "RPBE": -3.08, "range": "1.46 eV, 36% of their mean size (0.30 eV without RPBE)", "signs": "agree"}, "desorption": {"about": "Whole, by detailed balance with an ideal gas, assuming that every collision sticks with no barrier, on 15 sites a nm². It may react sooner. The adsorbate's atoms vibrate harmonically on a rigid slab, with imaginary modes and those under 50 cm⁻¹ raised to that, which understates the entropy of what is loosely bound.", "°C": [200, 300, 400], "rev-vdW-DF2_zero_point_change_on_adsorbing_eV": 0.02, "free_energy_of_adsorption_at_10_Pa_eV": {"rev-vdW-DF2": [0.84, 1.1, 1.35], "r²SCAN+rVV10": [0.77, 1.03, 1.29], "optB88-vdW": [0.71, 0.97, 1.23]}, "log10_rate_constant_per_s": {"rev-vdW-DF2": [12.6, 13.2, 13.7], "r²SCAN+rVV10": [11.8, 12.7, 13.2], "optB88-vdW": [11.2, 12.1, 12.8], "range": [1.4, 1.1, 0.9]}, "unbound_at_this_structure_or_too_weakly_bound_for_a_rate_in": ["RPBE"]}, "in_rev-vdW-DF2": {"bonded": "no bond to the slab", "bonds_to_the_slab_Å": "none, and the nearest contact is 3.48 Å", "own_bonds_Å": {"F1–Si2": 1.59, "Si2–F3": 1.59, "Si2–I4": 2.43, "Si2–I5": 2.42}, "bader_charge_e": 0.0, "bader_charges_e": {"F1": -0.84, "Si2": 2.63, "F3": -0.85, "I4": -0.47, "I5": -0.46}, "work_function_eV": {"clean": 5.07, "with_it": 5.1}, "largest_move_of_a_slab_atom_Å": 0.02, "wavenumbers_cm-1": "7 12 13 23 23 28 78 157 186 204 212 352 440 832 912", "poses_and_their_eV_above_it_on_the_structures_mesh": [["no bond to the slab", 0.0], ["no bond to the slab", 0.02]], "structure_Å": "F1 0.00 0.00 5.25; Si2 0.00 0.01 3.66; F3 -1.35 0.71 3.20; I4 1.88 1.34 2.87; I5 0.01 -2.27 2.84"}, "run_times": ["a search for a fragment's poses with the learned potential PET-MAD (101 atoms): 356 s on 16 vCPUs (AMD EPYC).", "relaxations with a learned potential, and not DFT (101 atoms): 11 s on one shared H100.", "rev-vdW-DF2 relaxation of a slab, 6 runs (96 to 101 atoms): 43 to 2,599 s each on 16 vCPUs (AMD EPYC, Intel Xeon).", "rev-vdW-DF2 single point on a slab, with a search for lower electronic states, 3 runs (96 to 101 atoms): 36 to 715 s each on 16 vCPUs (AMD EPYC, Intel Xeon).", "r²SCAN+rVV10 single point on a slab, with a search for lower electronic states, 2 runs (96 to 101 atoms): 139 to 629 s each on 16 vCPUs (AMD EPYC, Intel Xeon).", "optB88-vdW single point on a slab, with a search for lower electronic states, 2 runs (96 to 101 atoms): 39 to 89 s each on 16 vCPUs (AMD EPYC, Intel Xeon).", "RPBE single point on a slab, with a search for lower electronic states, 2 runs (96 to 101 atoms): 25 to 137 s each on 16 vCPUs (AMD EPYC, Intel Xeon).", "rev-vdW-DF2 force constants of an adsorbate by finite differences in the DFT code (101 atoms): 651 s on 16 vCPUs (AMD EPYC)."]}